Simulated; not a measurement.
{"material": "β-In₀.₂₅Ga₁.₇₅O₃/β-AlIn₀.₅Ga₀.₅O₃ on β-Ga₂O₃(010)", "family": "junctions of β-Ga₂O₃'s alloys", "design": {"substrate": "beta-Ga2O3", "face": "010", "first": "beta-In0.25Ga1.75O3", "second": "beta-AlIn0.5Ga0.5O3"}, "junction": "β-In₀.₂₅Ga₁.₇₅O₃/β-AlIn₀.₅Ga₀.₅O₃ on β-Ga₂O₃(010)", "structure": "β-gallia", "substrate": "β-Ga₂O₃", "face": "(010)", "method": {"program": "dft", "version": "0.2.0 for most permittivities and relaxations of superlattices", "settings": "PAW at 520 eV. Each layer is relaxed in r²SCAN as a strained bulk crystal. Its band edges are those of a dielectric-dependent hybrid, which is PBE0 with its share of exact exchange set once to the inverse of the layer's electronic permittivity in r²SCAN. r²SCAN adds the shifts from a finer k-mesh and from spin–orbit coupling. The potentials at the atoms of an r²SCAN superlattice line up the two layers, whose middles are held while the interfaces relax, and the barriers are the mean of its two interfaces'."}, "check_against_measurements": {"summary": "The barrier for electrons was compared with 10 measured junctions of β-(Al,Ga)₂O₃ on β-Ga₂O₃ (Bhuiyan et al., 2020, 2021 and 2023; Wakabayashi et al., 2018), each a valence offset from photoemission plus measured gaps, with up to 52% Al, which was rounded to eighths. Its mean error was 0.07 eV in a value and 0.12 eV in a change between two junctions, but nine of the ten come from one laboratory and are uncertain by 0.15 to 0.2 eV, and four are on (100), which isn't offered here since its calculated value depends by up to 0.2 eV on where the alloy's cell is cut. The barrier for holes, on which the type of alignment rests, failed its check, and the face's effect, alloys with In or more Al, other substrates and the gaps are unchecked.", "properties": {"barrier for electrons": {"bar": "met", "least_change_taken_as_resolved": "0.2 eV"}}, "failed": {"barrier for holes": "an error in a change of 0.133 eV, against a bar of 0.06 and 0.125 for predicting no change"}}, "warnings": "An alloy is one small ordered cell, the interfaces are undoped, and the atoms don't vibrate. Whether a layer could be grown, or would relax its strain, separate or take another structure, is untested.", "definitions": "The barrier for electrons is the second layer's conduction edge less the first's, and that for holes is the first's valence edge less the second's. Of the four methods, the last is the result, and the only one that the check against measurements speaks of. The substrate only sets the lattice in the plane. Strain is positive under tension, against a lattice that in an alloy is interpolated linearly between calculated ones.", "barriers_from_the_first_layer_into_the_second_eV": {"r²SCAN": {"electrons": 0.244, "holes": -0.162}, "HSE06": {"electrons": 0.168, "holes": -0.16}, "dielectric-dependent hybrid": {"electrons": 0.261, "holes": 0.031}, "that hybrid with spin–orbit coupling": {"electrons": 0.261, "holes": 0.031}}, "calculated_alignment": "between straddling and staggered, as one barrier is under 0.1 eV", "layers": [{"material": "β-In₀.₂₅Ga₁.₇₅O₃", "is_an_ordered_model_of_an_alloy": true, "strains_along_the_cell_vectors_in_the_plane_percent": [-0.89, -1.46], "principal_strains_in_the_plane_percent": [-1.8, -0.75], "strain_along_the_growth_percent": 0.91, "mean_bonds_A": {"In–O": 2.131, "Ga–O": 2.003, "Ga–O in tetrahedra": 1.841}, "electronic_permittivity_r2scan": 3.8, "share_of_exact_exchange": 0.263, "orbitals_of_the_edges_r2scan": {"valence": {"O 2p": 0.984, "Ga 3d": 0.012}, "conduction": {"O 2s": 0.313, "O 2p": 0.016, "In 5s": 0.104, "Ga 4s": 0.558, "Ga 4p": 0.008}}, "gap_eV": {"r²SCAN": 2.866, "HSE06": 3.999, "dielectric-dependent hybrid": 4.845, "that hybrid with spin–orbit coupling": 4.846}, "structure_before_relaxing_A": {"symbols": ["O", "O", "O", "O", "O", "O", "O", "O", "O", "O", "O", "O", "In", "Ga", "Ga", "Ga", "Ga", "Ga", "Ga", "Ga"], "cell": [[5.809, 0.0, 0.0], [-2.925066, 11.899769, 0.0], [0.0, 0.0, 3.109887]], "positions": [[0.156354, 1.963462, 0.0], [2.764431, 2.05866, 0.0], [0.04208, 5.902285, 0.0], [2.841854, 5.997484, 0.0], [0.119503, 9.841109, 0.0], [2.72758, 9.936307, 0.0], [4.304387, 0.047599, 1.554943], [1.582036, 3.891225, 1.554943], [4.190113, 3.986423, 1.554943], [-1.306179, 7.913346, 1.554943], [1.301898, 8.008545, 1.554943], [-1.420453, 11.85217, 1.554943], [2.990452, 4.045922, 0.0], [-0.106518, 7.853848, 0.0], [1.356015, 1.903963, 1.554943], [1.527919, 9.995806, 1.554943], [4.354899, 1.070979, 0.0], [-1.470965, 10.82879, 0.0], [-0.008432, 4.878905, 1.554943], [2.892366, 7.020864, 1.554943]]}, "structure_after_relaxing_A": {"symbols": ["O", "O", "O", "O", "O", "O", "O", "O", "O", "O", "O", "O", "In", "Ga", "Ga", "Ga", "Ga", "Ga", "Ga", "Ga"], "cell": [[5.809, 0.0, 0.0], [-2.925066, 11.899769, 0.0], [0.0, 0.0, 3.114015]], "positions": [[0.124388, 1.845906, 0.0], [2.699925, 1.914198, 0.0], [0.081473, 5.960516, -0.0], [2.884806, 6.1848, -0.0], [0.124481, 9.860143, -0.0], [2.716073, 9.915965, 0.0], [4.298058, 0.012219, 1.557008], [1.491757, 3.828511, 1.557008], [4.354042, 3.953221, 1.557008], [-1.255547, 7.968567, 1.557008], [1.29488, 8.059449, 1.557008], [-1.4658, 11.780909, 1.557008], [2.986466, 4.070566, -0.0], [-0.081876, 7.893461, -0.0], [1.287049, 1.800405, 1.557008], [1.520232, 10.016515, 1.557008], [4.311477, 0.996902, 0.0], [-1.484358, 10.798468, 0.0], [0.034155, 4.96661, 1.557008], [2.917659, 7.170362, 1.557008]]}}, {"material": "β-AlIn₀.₅Ga₀.₅O₃", "is_an_ordered_model_of_an_alloy": true, "strains_along_the_cell_vectors_in_the_plane_percent": [-0.17, -1.14], "principal_strains_in_the_plane_percent": [-1.73, 0.08], "strain_along_the_growth_percent": 0.96, "mean_bonds_A": {"In–O": 2.13, "Al–O": 1.974, "Al–O in tetrahedra": 1.788, "Ga–O in tetrahedra": 1.831}, "electronic_permittivity_r2scan": 3.44, "share_of_exact_exchange": 0.291, "orbitals_of_the_edges_r2scan": {"valence": {"O 2p": 0.969, "Al 3p": 0.019}, "conduction": {"O 2s": 0.266, "O 2p": 0.131, "In 5s": 0.223, "In 5p": 0.022, "Al 3s": 0.105, "Al 3p": 0.01, "Ga 4s": 0.237, "Ga 4p": 0.007}}, "gap_eV": {"r²SCAN": 2.948, "HSE06": 4.006, "dielectric-dependent hybrid": 5.136, "that hybrid with spin–orbit coupling": 5.138}, "structure_before_relaxing_A": {"symbols": ["O", "O", "O", "O", "O", "O", "O", "O", "O", "O", "O", "O", "In", "In", "Al", "Al", "Al", "Al", "Ga", "Ga"], "cell": [[5.809, 0.0, 0.0], [-2.925066, 11.899769, 0.0], [0.0, 0.0, 3.083412]], "positions": [[0.156354, 1.963462, 0.0], [2.764431, 2.05866, 0.0], [0.04208, 5.902285, 0.0], [2.841854, 5.997484, 0.0], [0.119503, 9.841109, 0.0], [2.72758, 9.936307, 0.0], [4.304387, 0.047599, 1.541706], [1.582036, 3.891225, 1.541706], [4.190113, 3.986423, 1.541706], [-1.306179, 7.913346, 1.541706], [1.301898, 8.008545, 1.541706], [-1.420453, 11.85217, 1.541706], [2.990452, 4.045922, 0.0], [-0.106518, 7.853848, 0.0], [1.356015, 1.903963, 1.541706], [1.527919, 9.995806, 1.541706], [4.354899, 1.070979, 0.0], [-1.470965, 10.82879, 0.0], [-0.008432, 4.878905, 1.541706], [2.892366, 7.020864, 1.541706]]}, "structure_after_relaxing_A": {"symbols": ["O", "O", "O", "O", "O", "O", "O", "O", "O", "O", "O", "O", "In", "In", "Al", "Al", "Al", "Al", "Ga", "Ga"], "cell": [[5.809, 0.0, 0.0], [-2.925066, 11.899769, 0.0], [0.0, 0.0, 3.097557]], "positions": [[0.161857, 1.731198, -0.0], [2.725198, 1.808885, 0.0], [0.069873, 5.792315, -0.0], [2.814061, 6.107454, 0.0], [0.158736, 10.090884, 0.0], [2.722077, 10.168571, 0.0], [4.331696, 0.122377, 1.548778], [1.455444, 3.647594, 1.548778], [4.300313, 3.839782, 1.548778], [-1.416379, 8.059987, 1.548778], [1.42849, 8.252175, 1.548778], [-1.447762, 11.777393, 1.548778], [2.933658, 3.960176, -0.0], [-0.049723, 7.939593, 0.0], [1.29418, 1.700767, 1.548778], [1.589755, 10.199002, 1.548778], [4.345031, 0.993304, 0.0], [-1.461097, 10.906465, -0.0], [0.009934, 4.787924, 1.548778], [2.874, 7.111845, 1.548778]]}}], "superlattice": {"thicknesses_A": {"β-AlIn₀.₅Ga₀.₅O₃": 10.8, "β-In₀.₂₅Ga₁.₇₅O₃": 10.9}, "atoms_held": [2, 5, 9, 12, 16, 19, 22, 25, 29, 32, 36, 39, 44, 47, 50, 53, 58, 61, 64, 67, 71, 74, 78, 81, 85, 88, 93, 96, 100, 103, 107, 110, 113, 116, 121, 124, 127, 130, 135, 138], "structure_before_relaxing_A": {"symbols": ["O", "O", "O", "O", "O", "O", "O", "O", "O", "O", "O", "O", "O", "O", "O", "O", "O", "O", "O", "O", "O", "O", "O", "O", "O", "O", "O", "O", "O", "O", "O", "O", "O", "O", "O", "O", "O", "O", "O", "O", "O", "O", "In", "In", "In", "In", "In", "In", "In", "Al", "Al", "Al", "Al", "Al", "Al", "Al", "Al", "Al", "Al", "Al", "Al", "Al", "Al", "Ga", "Ga", "Ga", "Ga", "Ga", "Ga", "Ga", "O", "O", "O", "O", "O", "O", "O", "O", "O", "O", "O", "O", "O", "O", "O", "O", "O", "O", "O", "O", "O", "O", "O", "O", "O", "O", "O", "O", "O", "O", "O", "O", "O", "O", "O", "O", "O", "O", "O", "O", "O", "O", "In", "In", "In", "Ga", "Ga", "Ga", "Ga", "Ga", "Ga", "Ga", "Ga", "Ga", "Ga", "Ga", "Ga", "Ga", "Ga", "Ga", "Ga", "Ga", "Ga", "Ga", "Ga", "Ga", "Ga", "Ga", "Ga", "Ga"], "cell": [[5.809, 0.0, 0.0], [-2.925066, 11.899769, 0.0], [0.0, 0.0, 21.740502]], "positions": [[0.161857, 1.731198, 0.0], [0.161857, 1.731198, 3.097557], [0.161857, 1.731198, 6.195114], [0.161857, 1.731198, 9.292671], [2.725198, 1.808885, 3.097557], [2.725198, 1.808885, 6.195114], [2.725198, 1.808885, 9.292671], [0.069873, 5.792315, 0.0], [0.069873, 5.792315, 3.097557], [0.069873, 5.792315, 6.195114], [0.069873, 5.792315, 9.292671], [2.814061, 6.107454, 3.097557], [2.814061, 6.107454, 6.195114], [2.814061, 6.107454, 9.292671], [0.158736, 10.090884, 0.0], [0.158736, 10.090884, 3.097557], [0.158736, 10.090884, 6.195114], [0.158736, 10.090884, 9.292671], [2.722077, 10.168571, 3.097557], [2.722077, 10.168571, 6.195114], [2.722077, 10.168571, 9.292671], [4.331696, 0.122377, 1.548778], [4.331696, 0.122377, 4.646335], [4.331696, 0.122377, 7.743892], [1.455444, 3.647594, 1.548778], [1.455444, 3.647594, 4.646335], [1.455444, 3.647594, 7.743892], [1.455444, 3.647594, 10.841449], [4.300313, 3.839782, 1.548778], [4.300313, 3.839782, 4.646335], [4.300313, 3.839782, 7.743892], [-1.416379, 8.059987, 1.548778], [-1.416379, 8.059987, 4.646335], [-1.416379, 8.059987, 7.743892], [-1.416379, 8.059987, 10.841449], [1.42849, 8.252175, 1.548778], [1.42849, 8.252175, 4.646335], [1.42849, 8.252175, 7.743892], [-1.447762, 11.777393, 1.548778], [-1.447762, 11.777393, 4.646335], [-1.447762, 11.777393, 7.743892], [-1.447762, 11.777393, 10.841449], [2.933658, 3.960176, 0.0], [2.933658, 3.960176, 3.097557], [2.933658, 3.960176, 6.195114], [2.933658, 3.960176, 9.292671], [-0.049723, 7.939593, 3.097557], [-0.049723, 7.939593, 6.195114], [-0.049723, 7.939593, 9.292671], [1.29418, 1.700767, 1.548778], [1.29418, 1.700767, 4.646335], [1.29418, 1.700767, 7.743892], [1.589755, 10.199002, 1.548778], [1.589755, 10.199002, 4.646335], [1.589755, 10.199002, 7.743892], [1.589755, 10.199002, 10.841449], [4.345031, 0.993304, 0.0], [4.345031, 0.993304, 3.097557], [4.345031, 0.993304, 6.195114], [4.345031, 0.993304, 9.292671], [-1.461097, 10.906465, 3.097557], [-1.461097, 10.906465, 6.195114], [-1.461097, 10.906465, 9.292671], [0.009934, 4.787924, 1.548778], [0.009934, 4.787924, 4.646335], [0.009934, 4.787924, 7.743892], [2.874, 7.111845, 1.548778], [2.874, 7.111845, 4.646335], [2.874, 7.111845, 7.743892], [2.874, 7.111845, 10.841449], [0.124388, 1.845906, 12.398457], [0.124388, 1.845906, 15.512472], [0.124388, 1.845906, 18.626487], [2.699925, 1.914198, 12.398457], [2.699925, 1.914198, 15.512472], [2.699925, 1.914198, 18.626487], [2.699925, 1.914198, -0.0], [0.081473, 5.960516, 12.398457], [0.081473, 5.960516, 15.512472], [0.081473, 5.960516, 18.626487], [2.884806, 6.1848, 12.398457], [2.884806, 6.1848, 15.512472], [2.884806, 6.1848, 18.626487], [2.884806, 6.1848, -0.0], [0.124481, 9.860143, 12.398457], [0.124481, 9.860143, 15.512472], [0.124481, 9.860143, 18.626487], [2.716073, 9.915965, 12.398457], [2.716073, 9.915965, 15.512472], [2.716073, 9.915965, 18.626487], [2.716073, 9.915965, -0.0], [4.298058, 0.012219, 10.84145], [4.298058, 0.012219, 13.955465], [4.298058, 0.012219, 17.06948], [4.298058, 0.012219, 20.183495], [1.491757, 3.828511, 13.955465], [1.491757, 3.828511, 17.06948], [1.491757, 3.828511, 20.183495], [4.354042, 3.953221, 10.84145], [4.354042, 3.953221, 13.955465], [4.354042, 3.953221, 17.06948], [4.354042, 3.953221, 20.183495], [-1.255547, 7.968567, 13.955465], [-1.255547, 7.968567, 17.06948], [-1.255547, 7.968567, 20.183495], [1.29488, 8.059449, 10.84145], [1.29488, 8.059449, 13.955465], [1.29488, 8.059449, 17.06948], [1.29488, 8.059449, 20.183495], [-1.4658, 11.780909, 13.955465], [-1.4658, 11.780909, 17.06948], [-1.4658, 11.780909, 20.183495], [2.986466, 4.070566, 12.398457], [2.986466, 4.070566, 15.512472], [2.986466, 4.070566, 18.626487], [-0.081876, 7.893461, 12.398457], [-0.081876, 7.893461, 15.512472], [-0.081876, 7.893461, 18.626487], [-0.081876, 7.893461, -0.0], [1.287049, 1.800405, 10.84145], [1.287049, 1.800405, 13.955465], [1.287049, 1.800405, 17.06948], [1.287049, 1.800405, 20.183495], [1.520232, 10.016515, 13.955465], [1.520232, 10.016515, 17.06948], [1.520232, 10.016515, 20.183495], [4.311477, 0.996902, 12.398457], [4.311477, 0.996902, 15.512472], [4.311477, 0.996902, 18.626487], [-1.484358, 10.798468, 12.398457], [-1.484358, 10.798468, 15.512472], [-1.484358, 10.798468, 18.626487], [-1.484358, 10.798468, -0.0], [0.034155, 4.96661, 10.84145], [0.034155, 4.96661, 13.955465], [0.034155, 4.96661, 17.06948], [0.034155, 4.96661, 20.183495], [2.917659, 7.170362, 13.955465], [2.917659, 7.170362, 17.06948], [2.917659, 7.170362, 20.183495]]}, "structure_after_relaxing_A": {"symbols": ["O", "O", "O", "O", "O", "O", "O", "O", "O", "O", "O", "O", "O", "O", "O", "O", "O", "O", "O", "O", "O", "O", "O", "O", "O", "O", "O", "O", "O", "O", "O", "O", "O", "O", "O", "O", "O", "O", "O", "O", "O", "O", "In", "In", "In", "In", "In", "In", "In", "Al", "Al", "Al", "Al", "Al", "Al", "Al", "Al", "Al", "Al", "Al", "Al", "Al", "Al", "Ga", "Ga", "Ga", "Ga", "Ga", "Ga", "Ga", "O", "O", "O", "O", "O", "O", "O", "O", "O", "O", "O", "O", "O", "O", "O", "O", "O", "O", "O", "O", "O", "O", "O", "O", "O", "O", "O", "O", "O", "O", "O", "O", "O", "O", "O", "O", "O", "O", "O", "O", "O", "O", "In", "In", "In", "Ga", "Ga", "Ga", "Ga", "Ga", "Ga", "Ga", "Ga", "Ga", "Ga", "Ga", "Ga", "Ga", "Ga", "Ga", "Ga", "Ga", "Ga", "Ga", "Ga", "Ga", "Ga", "Ga", "Ga", "Ga"], "cell": [[5.809, 0.0, 0.0], [-2.925066, 11.899769, 0.0], [0.0, 0.0, 21.740502]], "positions": [[0.128466, 1.757498, 0.079737], [0.155539, 1.7394, 3.108143], [0.161857, 1.731198, 6.195114], [0.120169, 1.761324, 9.218704], [2.731638, 1.835104, 3.090806], [2.725198, 1.808885, 6.195114], [2.738855, 1.846659, 9.241282], [0.093895, 5.953368, 0.016364], [0.109959, 5.798903, 3.115217], [0.069873, 5.792315, 6.195114], [0.095225, 5.800919, 9.273262], [2.869183, 6.159611, 3.062016], [2.814061, 6.107454, 6.195114], [2.867821, 6.169655, 9.331228], [0.151837, 9.913653, 0.04213], [0.150497, 10.064622, 3.088525], [0.158736, 10.090884, 6.195114], [0.144728, 10.048947, 9.300311], [2.722866, 10.123743, 3.100118], [2.722077, 10.168571, 6.195114], [2.717211, 10.094148, 9.280064], [4.315274, 0.071228, 1.564348], [4.331696, 0.122377, 4.646335], [4.32138, 0.092455, 7.730902], [1.467281, 3.697194, 1.541313], [1.455444, 3.647594, 4.646335], [1.469407, 3.660959, 7.745254], [1.48319, 3.767727, 10.848968], [4.330139, 3.909925, 1.550391], [4.300313, 3.839782, 4.646335], [4.297341, 3.859111, 7.743029], [-1.318576, 8.006419, 1.382092], [-1.416379, 8.059987, 4.646335], [-1.412415, 8.072589, 7.760808], [-1.328372, 8.013327, 11.017814], [1.375746, 8.187985, 1.476677], [1.42849, 8.252175, 4.646335], [1.409653, 8.23963, 7.753399], [-1.441847, 11.809248, 1.607659], [-1.447762, 11.777393, 4.646335], [-1.450878, 11.773737, 7.744997], [-1.452086, 11.762593, 10.785031], [2.97897, 4.002402, -0.011165], [2.94245, 4.005228, 3.088888], [2.933658, 3.960176, 6.195114], [2.954517, 4.015976, 9.304408], [-0.069279, 7.913561, 3.055964], [-0.049723, 7.939593, 6.195114], [-0.078034, 7.906416, 9.34557], [1.311015, 1.740953, 1.585419], [1.29418, 1.700767, 4.646335], [1.310312, 1.713329, 7.724839], [1.540063, 10.128213, 1.583983], [1.589755, 10.199002, 4.646335], [1.580556, 10.166649, 7.725426], [1.535619, 10.113239, 10.7979], [4.332796, 0.987947, 0.048295], [4.341283, 0.995948, 3.095804], [4.345031, 0.993304, 6.195114], [4.325684, 0.98685, 9.256868], [-1.469823, 10.886936, 3.115165], [-1.461097, 10.906465, 6.195114], [-1.477905, 10.86025, 9.262364], [0.036666, 4.870349, 1.520847], [0.009934, 4.787924, 4.646335], [0.017101, 4.786789, 7.739792], [2.899343, 7.149617, 1.484672], [2.874, 7.111845, 4.646335], [2.872679, 7.123281, 7.749332], [2.893009, 7.15302, 10.90807], [0.128155, 1.823407, 12.379938], [0.124388, 1.845906, 15.512472], [0.126964, 1.829741, 18.638571], [2.695045, 1.880209, 12.402083], [2.699925, 1.914198, 15.512472], [2.69877, 1.906044, 18.627598], [2.746443, 1.849948, 0.058266], [0.079407, 5.963733, 12.384724], [0.081473, 5.960516, 15.512472], [0.090851, 5.964705, 18.630955], [2.850917, 6.135534, 12.433275], [2.884806, 6.1848, 15.512472], [2.882005, 6.171822, 18.618344], [2.856229, 6.124963, -0.03878], [0.147235, 9.912774, 12.358393], [0.124481, 9.860143, 15.512472], [0.130595, 9.872769, 18.638507], [2.67301, 10.032781, 12.329118], [2.716073, 9.915965, 15.512472], [2.707097, 9.945492, 18.647946], [2.69003, 10.034045, 0.071999], [4.314719, 0.05181, 10.774083], [4.29524, 0.02764, 13.952658], [4.298058, 0.012219, 17.06948], [4.308701, 0.077937, 20.256724], [1.484059, 3.818441, 13.959945], [1.491757, 3.828511, 17.06948], [1.477967, 3.793475, 20.19491], [4.333254, 3.89857, 10.853018], [4.359044, 3.95498, 13.959452], [4.354042, 3.953221, 17.06948], [4.362839, 3.943272, 20.18179], [-1.259372, 7.980034, 13.974373], [-1.255547, 7.968567, 17.06948], [-1.253451, 7.970338, 20.159862], [1.36683, 8.184403, 10.922878], [1.308485, 8.079474, 13.945504], [1.29488, 8.059449, 17.06948], [1.316902, 8.087701, 20.194833], [-1.470626, 11.767955, 13.94902], [-1.4658, 11.780909, 17.06948], [-1.451345, 11.775107, 20.196859], [2.977493, 4.019322, 12.414108], [2.986466, 4.070566, 15.512472], [2.984493, 4.049362, 18.629249], [-0.058692, 7.936023, 12.452425], [-0.081876, 7.893461, 15.512472], [-0.074133, 7.908264, 18.617611], [-0.050837, 7.931851, -0.057329], [1.27004, 1.753698, 10.798687], [1.282395, 1.781372, 13.947651], [1.287049, 1.800405, 17.06948], [1.259221, 1.774871, 20.225575], [1.536432, 10.047159, 13.929831], [1.520232, 10.016515, 17.06948], [1.537951, 10.073066, 20.226806], [4.313262, 0.974997, 12.366979], [4.311477, 0.996902, 15.512472], [4.30833, 0.986633, 18.64671], [-1.480946, 10.815674, 12.364869], [-1.484358, 10.798468, 15.512472], [-1.481124, 10.808418, 18.633795], [-1.471027, 10.83407, 0.045733], [0.020993, 4.890955, 10.874999], [0.037504, 4.968893, 13.950935], [0.034155, 4.96661, 17.06948], [0.038083, 4.967613, 20.187078], [2.92241, 7.160626, 13.961003], [2.917659, 7.170362, 17.06948], [2.923941, 7.154537, 20.171969]]}}, "run_times": ["r²SCAN relaxation of a strained layer in the DFT code (20 atoms): 55 s on 16 vCPUs (AMD EPYC).", "r²SCAN bands and permittivity of a strained layer in the DFT code (20 atoms): 321 s on 16 vCPUs (AMD EPYC).", "r²SCAN, HSE06, dielectric-dependent hybrid and spin–orbit levels of a strained layer in the DFT code (20 atoms): 89 s on 16 vCPUs (AMD EPYC).", "r²SCAN relaxation of a strained layer in the DFT code (20 atoms): 21 s on 16 vCPUs (AMD EPYC).", "r²SCAN bands and permittivity of a strained layer in the DFT code (20 atoms): 108 s on 16 vCPUs (Intel Xeon).", "r²SCAN, HSE06, dielectric-dependent hybrid and spin–orbit levels of a strained layer in the DFT code (20 atoms): 52 s on 16 vCPUs (AMD EPYC).", "r²SCAN relaxation of the superlattice (140 atoms): 136 s on 16 vCPUs (AMD EPYC)."]}